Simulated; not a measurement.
{"formula": "Ru2TaSi", "space_group": "I4/mmm", "property": "orbital make-up of the electronic states", "method": {"name": "r²SCAN, with Löwdin's projections of the states", "program": "our DFT code", "known_error": "In our tests on 61 crystals, our DFT code and VASP agreed within 0.05 eV on a centre and 1 point on a share nine times in ten, but another choice of orbitals often changes a share by 10 to 60% of itself, and typically moves a centre by 0.1 eV, or by 0.3 for an early metal's d and 0.7 for a metal's p."}, "notes": ["Our DFT code projects the states on free atoms' orbitals, made orthogonal by Löwdin's method, and our own script averages over energy, so counts and shares are approximate.", "A shell's centre is the mean energy of the middle 80% of its filled states, over all its element's atoms, and its marks are the means around their 10% and 90% points. Its count includes its share of the bonds, so a formally empty shell has one too.", "Energies are from the Fermi level, and states are counted down to −12 eV, or −17 for Ta 5d and Si 3p. A shell may have gaps between its marks, so its centre is a mean and needn't be a level. Weight in a distant band can pull a mark far out, and the centre too.", "Densities of states are of both spins, and are converged to about 5%, except beside narrow peaks and in dips. Those at the Fermi level are averaged over about 0.1 eV, so beside a steep edge they take in its tail.", "The rest of the states lies in shells that aren't named, such as most elements' outer s, or in no orbital, as between the atoms. Most metals' empty p shells aren't projected on, so their neighbours' counts and shares take in part of that weight.", "These states are calculated without spin–orbit coupling, which would split Ta 5d."], "values": {"filled_shells": {"Ru 4d": {"electrons_per_atom": 7.4, "centre_eV": -3.32, "lower_mark_eV": -5.9, "upper_mark_eV": -1.2}, "Ta 5d": {"electrons_per_atom": 3.7, "centre_eV": -3.98, "lower_mark_eV": -6.9, "upper_mark_eV": -1.9}, "Si 3p": {"electrons_per_atom": 2.8, "centre_eV": -5.09, "lower_mark_eV": -7.0, "upper_mark_eV": -2.1}}, "states_at_the_fermi_level_per_eV_per_atom": 0.37, "mean_states_per_eV_per_atom_in_ranges_from_the_fermi_level": {"−1.5 to 0 eV": 0.4, "−0.3 to 0 eV": 0.42, "0 to 0.3 eV": 0.37, "0 to 1.5 eV": 0.66}, "shares_at_the_fermi_level_percent": {"Ru 4d": 56, "Ta 5d": 26, "Si 3p": 10, "the rest": 8}, "states_at_the_fermi_level_per_eV_per_atom_of_its_element": {"Ru 4d": 0.42, "Ta 5d": 0.38, "Si 3p": 0.14}}, "structure": {"cell": {"a": 4.126, "c": 6.664}, "sites": [["Ru", "4d", 0, 0.5, 0.25], ["Ta", "2a", 0, 0, 0], ["Si", "2b", 0, 0, 0.5]], "relaxed_in": "r²SCAN", "starting_structure": "a calculated one from the Open Quantum Materials Database"}, "ground_state": {"method": "r²SCAN", "program": "our DFT code", "energy_above_hull_meV_per_atom": 42, "magnetic_order": "none"}, "notes_on_the_results": {"notes": ["Within 1.5 eV of the Fermi level the density of states, per eV and atom and averaged over about 0.1 eV, is highest (1.22) at the upper end of that range. Within 1.5 eV of the Fermi level it is lowest (0.17) at −0.65 eV."]}, "run_times": {"this_property": ["Our DFT code, r²SCAN single point with density of states (4 atoms, 11×11×11 k-mesh, 20×20×20 k-mesh for the density of states): 24 s on 4 vCPUs (AMD EPYC)."]}}